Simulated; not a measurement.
{"formula": "Ca2InTaO6", "space_group": "C2/m", "property": "orbital make-up of the electronic states", "method": {"name": "r²SCAN, with Löwdin's projections of the states", "program": "our DFT code", "known_error": "In our tests on 61 crystals, our DFT code and VASP agreed within 0.05 eV on a centre and 1 point on a share nine times in ten, but another choice of orbitals often changes a share by 10 to 60% of itself, and typically moves a centre by 0.1 eV, or by 0.3 for an early metal's d and 0.7 for a metal's p."}, "notes": ["Our DFT code projects the states on free atoms' orbitals, made orthogonal by Löwdin's method, and our own script averages over energy, so counts and shares are approximate.", "A shell's centre is the mean energy of the middle 80% of its filled states, over all its element's atoms, and its marks are the means around their 10% and 90% points. Its count includes its share of the bonds, so a formally empty shell has one too.", "What a shell has below the lowest energy that is counted, as in the 2s bands of N, O and F, is left out, so its count can be short.", "Energies are from the valence-band top, and states are counted down to −12 eV, or −17 for In 5s. A shell may have gaps between its marks, so its centre is a mean and needn't be a level. Weight in a distant band can pull a mark far out, and the centre too.", "The shares of the highest filled and the lowest empty state are means over any states that are degenerate with them. Those within 0.3 eV can differ, since a flatter band nearby can outweigh that state.", "The rest of the states lies in shells that aren't named, such as most elements' outer s, or in no orbital, as between the atoms. Most metals' empty p shells aren't projected on, so their neighbours' counts and shares take in part of that weight.", "The empty d shell of Ca is projected on for the shares, and not for the counts.", "The d shell of Ca is wide enough to take in part of the neighbours' states, so its weight in the filled states can be too high.", "These states are calculated without spin–orbit coupling, which would split In 5p and Ta 5d.", "The remaining notes are on the crystal's structure and ground state.", "In a wide-gap oxide of Ti, V, Nb, Ta, Mo or W, the gap in r²SCAN is typically 0 to 15% below the measured edge of absorption, by our tests."], "caution": "The crystal's structure or ground state is in some doubt; see the notes after the results.", "values": {"filled_shells": {"In 5s": {"electrons_per_atom": 0.5, "centre_eV": -5.17, "lower_mark_eV": -9.9, "upper_mark_eV": -3.1}, "In 5p": {"electrons_per_atom": 0.7, "centre_eV": -3.21, "lower_mark_eV": -4.3, "upper_mark_eV": -1.2}, "Ta 5d": {"electrons_per_atom": 2.4, "centre_eV": -3.29, "lower_mark_eV": -4.5, "upper_mark_eV": -2.0}, "O 2p": {"electrons_per_atom": 5.1, "centre_eV": -1.76, "lower_mark_eV": -4.0, "upper_mark_eV": -0.3}}, "shares_within_0.3_eV_of_the_valence_band_top_percent": {"O 2p": 95, "Ca 3d": 2, "the rest": 3}, "shares_within_0.3_eV_of_the_conduction_band_bottom_percent": {"Ta 5d": 53, "In 5s": 26, "O 2p": 10, "Ca 3d": 3, "the rest": 8}, "shares_of_the_highest_filled_state_percent": {"O 2p": 97, "Ca 3d": 1, "the rest": 2}, "shares_of_the_lowest_empty_state_percent": {"Ta 5d": 53, "In 5s": 30, "O 2p": 7, "Ca 3d": 2, "the rest": 9}}, "structure": {"cell": {"a": 9.694, "b": 5.67, "c": 5.616, "beta": 124.88}, "sites": [["Ca", "4i", 0.2491, 0, 0.7252], ["In", "2a", 0, 0, 0], ["Ta", "2d", 0, 0.5, 0.5], ["O", "4i", 0.2637, 0, 0.1507], ["O", "8j", 0.0631, 0.2573, 0.3244]], "relaxed_in": "r²SCAN", "starting_structure": "a calculated one from the Alexandria database"}, "ground_state": {"method": "r²SCAN", "program": "our DFT code", "energy_above_hull_meV_per_atom": 30, "magnetic_order": "none"}, "notes_on_the_results": {"notes": ["The remaining notes are on the crystal's structure and ground state.", "The crystal lies 30 meV per atom above another structure of this formula, one from the Materials Project in space group P2_1/c."]}, "run_times": {"this_property": ["Our DFT code, r²SCAN single point with density of states, 2 runs (10 atoms, 6×6×6 k-mesh, 12×12×12 k-mesh for the density of states): 20 to 22 s each on 16 vCPUs (AMD EPYC).", "Of these, the runs added for the analysis of the shells (methods run: r²SCAN) used 5.9 vCPU-minutes.", "Of these, the runs added for the analysis of the band edges (methods run: r²SCAN) used 5.3 vCPU-minutes.", "A calculation may also rest on runs that weren't added for it."]}}